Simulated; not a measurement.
{"formula": "Mg8CoSn2", "space_group": "C2/m", "property": "orbital make-up of the electronic states", "method": {"name": "r²SCAN, with Löwdin's projections of the states", "program": "our DFT code", "known_error": "In our tests on 61 crystals, our DFT code and VASP agreed within 0.05 eV on a centre and 1 point on a share nine times in ten, but another choice of orbitals often changes a share by 10 to 60% of itself, and typically moves a centre by 0.1 eV, or by 0.3 for an early metal's d and 0.7 for a metal's p."}, "notes": ["Our DFT code projects the states on free atoms' orbitals, made orthogonal by Löwdin's method, and our own script averages over energy, so counts and shares are approximate.", "A shell's centre is the mean energy of the middle 80% of its filled states, over all its element's atoms, and its marks are the means around their 10% and 90% points. Its count includes its share of the bonds, so a formally empty shell has one too.", "Energies are from the Fermi level, and states are counted down to −12 eV, or −17 for Sn 5s and Sn 5p. A shell may have gaps between its marks, so its centre is a mean and needn't be a level. Weight in a distant band can pull a mark far out, and the centre too.", "Densities of states are of both spins, and are converged to about 5%, except beside narrow peaks and in dips. Those at the Fermi level are averaged over about 0.1 eV, so beside a steep edge they take in its tail.", "These states are calculated without spin–orbit coupling, which would split Sn 5p.", "The remaining notes are on the crystal's structure and ground state.", "r²SCAN puts the magnetic metals Cr, Fe and Co too low in energy beside many of their compounds, so one that has been made can seem unstable, most of all where that element is among its competing phases.", "r²SCAN can give a metal moments that are too large, or that the real one lacks, and can choose the wrong order."], "caution": "Some of these results are doubtful; see the notes after them.", "structure": {"cell": {"a": 15.946, "b": 4.78, "c": 6.797, "beta": 114.95}, "sites": [["Mg", "4i", 0.1281, 0, 0.388], ["Mg", "4i", 0.1343, 0, 0.8844], ["Mg", "4i", 0.3203, 0, 0.8117], ["Mg", "4i", 0.4976, 0, 0.2236], ["Co", "2a", 0, 0, 0], ["Sn", "4i", 0.3199, 0, 0.3206]], "relaxed_in": "r²SCAN", "starting_structure": "a calculated one from the Alexandria database"}, "values": {"filled_shells": {"Co 3d": {"electrons_per_atom": 8.1, "centre_eV": -1.93, "lower_mark_eV": -2.9, "upper_mark_eV": -0.8}, "Sn 5s": {"electrons_per_atom": 1.8, "centre_eV": -7.66, "lower_mark_eV": -9.1, "upper_mark_eV": -3.2}, "Sn 5p": {"electrons_per_atom": 4.4, "centre_eV": -2.79, "lower_mark_eV": -5.0, "upper_mark_eV": -0.7}}, "states_at_the_fermi_level_per_eV_per_atom": 0.39, "mean_states_per_eV_per_atom_in_ranges_from_the_fermi_level": {"−1.5 to 0 eV": 0.52, "−0.3 to 0 eV": 0.38, "0 to 0.3 eV": 0.34, "0 to 1.5 eV": 0.37}, "shares_at_the_fermi_level_percent": {"Co 3d": 24, "Sn 5p": 20, "Sn 5s": 2, "the rest": 54}, "states_at_the_fermi_level_per_eV_per_atom_of_its_element": {"Co 3d": 1.02, "Sn 5s": 0.035, "Sn 5p": 0.44}}, "ground_state": {"method": "r²SCAN", "program": "our DFT code", "energy_above_hull_meV_per_atom": 113, "magnetic_order": "antiferromagnetic"}, "notes_on_the_results": {"notes": ["Within 1.5 eV of the Fermi level the density of states, per eV and atom and averaged over about 0.1 eV, is highest (0.82) at −1.30 eV. Within 1.5 eV of the Fermi level it is lowest (0.23) at +0.40 eV.", "The rest of the states lies in shells that aren't named, such as most elements' outer s, or in no orbital, as between the atoms. At the Fermi level it is so large that the named shells are a poor description. Most metals' empty p shells aren't projected on, so their neighbours' counts and shares take in part of that weight."]}, "run_times": {"this_property": ["Our DFT code, r²SCAN single point with density of states (22 atoms, 120 k-points, 792-point k-mesh for the density of states, spin-polarised): 7.1 min on 16 vCPUs (AMD EPYC)."]}}